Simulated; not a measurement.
{"formula": "YbRu2Al10", "space_group": "Cmcm", "property": "electric field gradients and quadrupole couplings", "method": {"name": "r²SCAN", "program": "dft", "known_error": "In our tests on 74 crystals, 83 quadrupole couplings of various elements lay typically 10% from the measured ones, and within 25% four times in five, though small ones can be far off."}, "notes": ["The gradients are for atoms at rest. Vzz is the tensor's principal value of largest size. A coupling is the size of eQVzz/h, for the isotope's tabulated quadrupole moment Q (Stone, IAEA, INDC(NDS)-0833, 2021). A site's number counts its element's sites in the structure's order.", "Spin–orbit coupling is left out, which can move the gradients at and beside Yb. In our tests it moved some heavy elements' by next to nothing, and Bi's in Bi₂Se₃ by over half.", "The remaining notes are on the crystal's structure and ground state.", "r²SCAN binds trivalent Yb too weakly, by about 0.6 eV for each Yb atom beyond its usual error, and divalent YbCl₂ by 0.4, in our tests against measurement. It also puts Yb's filled 4f levels too high, which narrows the gap of a compound of divalent Yb or closes it."], "caution": "Some of these results are doubtful; see the notes after them.", "values": {"sites": {"Yb": {"Vzz_1e21_V_per_m2": null}, "Ru": {"Vzz_1e21_V_per_m2": 2.89, "asymmetry": 0.47, "isotope": "101Ru", "quadrupole_coupling_size_MHz": 32.1, "highest_NQR_line_MHz": 9.26}, "Al1": {"Vzz_1e21_V_per_m2": -3.89, "asymmetry": 0.01, "Vzz_axis": "along b (towards a neighbouring Ru)", "isotope": "27Al", "quadrupole_coupling_size_MHz": 13.8, "highest_NQR_line_MHz": 4.14}, "Al2": {"Vzz_1e21_V_per_m2": 2.51, "asymmetry": 0.26, "Vzz_axis": "at 67° to its shortest bond (to Al)", "isotope": "27Al", "quadrupole_coupling_size_MHz": 8.91, "highest_NQR_line_MHz": 2.64}, "Al3": {"Vzz_1e21_V_per_m2": 3.31, "asymmetry": 0.13, "Vzz_axis": "at 47° to its shortest bond (to Al)", "isotope": "27Al", "quadrupole_coupling_size_MHz": 11.7, "highest_NQR_line_MHz": 3.51}, "Al4": {"Vzz_1e21_V_per_m2": 0.45, "asymmetry": 0.09, "Vzz_axis": "along b", "isotope": "27Al", "quadrupole_coupling_size_MHz": 1.6, "highest_NQR_line_MHz": 0.478}, "Al5": {"Vzz_1e21_V_per_m2": 3.12, "asymmetry": 0.67, "Vzz_axis": "along a", "isotope": "27Al", "quadrupole_coupling_size_MHz": 11.1, "highest_NQR_line_MHz": 3.09}}}, "structure": {"cell": {"a": 9.021, "b": 10.209, "c": 9.052}, "sites": [["Yb", "4c", 0, 0.123, 0.25], ["Ru", "8d", 0.25, 0.25, 0], ["Al", "8e", 0.2254, 0, 0], ["Al", "8f", 0, 0.1569, 0.5992], ["Al", "8f", 0, 0.376, 0.049], ["Al", "8g", 0.1512, 0.629, 0.25], ["Al", "8g", 0.2255, 0.3632, 0.25]], "relaxed_in": "r²SCAN", "starting_structure": "a calculated one from the Materials Project"}, "ground_state": {"method": "r²SCAN", "program": "dft", "energy_above_hull_meV_per_atom": 0, "magnetic_order": "none"}, "notes_on_the_results": {"notes": ["In 10²¹ V/m², Vzz comes out as +1.07 (asymmetry 0.92) at Yb. That isn't given as a value, since the f shell may be partly filled, and this calculation can't be relied on for which of its orbitals are filled.", "By Löwdin's projections, Al1's p orbital along the axis of Vzz holds 0.79 electrons, and the two across it 0.64 each on average; Al3's p orbital along the axis of Vzz holds 0.60 electrons, and the two across it 0.76 each on average; Al5's p orbital along the axis of Vzz holds 0.64 electrons, and the two across it 0.77 each on average. These counts move charge from anions to cations, so they compare only between sites with like neighbours, and to about 0.03 electron. In our tests an imbalance of under 0.2 electron followed the gradient poorly.", "At Ru, a coarser mesh of k-points may change the gradient by up to a quarter, or by 0.04 × 10²¹ V/m² where it is small.", "Where the asymmetry is near 1, Vzz's sign and axis say little.", "The remaining notes are on the crystal's structure and ground state.", "Spin–orbit coupling takes the ground state's density of states at the Fermi level from 0.40 to 0.56 per eV per atom. So large a change may come from a sharp peak, and is then unreliable."]}, "run_times": {"this_property": ["r²SCAN single point with electric field gradients, 2 runs (26 atoms): 18 s (128 k-points) and 28 s (256 k-points) on 16 vCPUs (AMD EPYC).", "r²SCAN single point (26 atoms, 240 k-points): 19 s on 16 vCPUs (AMD EPYC).", "Together these used 17 vCPU-minutes."]}}